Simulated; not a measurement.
{"formula": "PaNiAs", "space_group": "P-6m2", "property": "optical response and colour of a metal", "method": {"name": "r²SCAN", "program": "dft", "known_error": "In our tests on 21 metals, its reflectance near 633 nm missed the measured one by 4 percentage points in the median, but by 19 to 28 in copper, TiN and AuAl₂, and in an earlier test by 38 in VN."}, "notes": ["The spectrum is that of independent particles, without local fields or spin–orbit coupling. The free electrons' damping isn't calculated, but taken as 0.1 eV. The transitions between bands are smeared by 0.1 eV, and their lifetimes, which would smooth peaks and dips, are left out.", "A reflectance is a flat surface's at normal incidence, and the colour is that of its mirror reflection in daylight. They and ε are means over polarisations. The film is free-standing and has that mean ε, and the sunlight is AM1.5G. The sphere is far smaller than the wavelength, and a value for a range is a mean over photon energy.", "Correlation, which makes the electrons of a narrow f band heavier, is left out, so the real plasma energies are probably lower. r²SCAN misplaces the f levels of Pa, so the transitions from or to them are unreliable.", "The remaining notes are on the crystal's structure and ground state.", "Few compounds of Pa have been made, so a missing competing phase is likelier than usual.", "DFT can miss strong correlation in the 5f bands of protactinium, so the real states at the Fermi level may be quite different."], "caution": "Some of these results are doubtful; see the notes after them.", "structure": {"cell": {"a": 3.99, "c": 3.917}, "sites": [["Pa", "1a", 0, 0, 0], ["Ni", "1d", "1/3", "2/3", 0.5], ["As", "1f", "2/3", "1/3", 0.5]], "relaxed_in": "r²SCAN", "starting_structure": "a calculated one from the Open Quantum Materials Database"}, "values": {"unscreened_plasma_energy_of_free_electrons_eV": null, "polarisation_of_plasmon_and_onset": "none, as they are those of the mean ε", "lowest_plasmon_eV": null, "interband_onset_eV": null, "reflectance_percent": {"450 nm": 50, "550 nm": 52, "633 nm": 49, "650 nm": 47}, "permittivity_at_633_nm": {"ε1": 14, "ε2": 21}, "interband_ε2": {"0.5 eV": 60, "0.75 eV": 49, "1 eV": 30, "1.25 eV": 29, "1.5 eV": 17, "2 eV": 23, "3 eV": 12, "5 eV": 11}, "colour_CIELAB": {"L*": 77, "a*": 1, "b*": 2, "C*": 2}, "sunlight_absorbed_by_an_opaque_piece_percent": 48, "daylight_through_a_10_nm_film_percent": 20, "width_of_hyperbolic_range_eV": 0.0, "absorption_of_a_small_sphere_in_water_um2_per_um3": {"400 to 700 nm": 13, "700 to 1350 nm": 5.4}, "mean_interband_ε2_from_800_to_2500_nm": 35}, "ground_state": {"method": "r²SCAN", "program": "dft", "energy_above_hull_meV_per_atom": 0, "magnetic_order": "none"}, "notes_on_the_results": {"notes": ["In this method it is a semimetal, whose few free carriers depend on how the Fermi level is smeared. Their plasma energy comes out about 0.6 eV (0.6 across c and 0.7 along c), which is too rough to count as a value, and the plasmon gets none either.", "Up to 8 eV, the mean ε₂ of the transitions between bands has local peaks of 59 at 0.6 eV, 28 at 2.1 eV and 12 at 5.3 eV. It is already over 1 at 0.3 eV, the lowest energy that is looked at, so no onset is given.", "At 633 nm, by axis, ε is 18 + 24i across c and 7.0 + 13i along c. Depending on the polarisation, it reflects 52% across c and 41% along c, a contrast of 11 points.", "Between 0.5 and 5 eV, a small sphere of it in water absorbs with its most prominent peak at 3.88 eV, where its cross-section for each volume is 35 μm² per μm³ and ε is 0.29 + 8.3i for the polarisation that absorbs most. The sphere's plasmon needs ε₁ near −3.5 and a small ε₂.", "From 5.51 eV to 7.48 eV, ε₁ is negative for one polarisation and positive for another, and that is the widest of several such stretches. But to count as hyperbolic it has to be larger in size than ε₂ in both, and no such range is 0.05 eV wide. Within that stretch it comes nearest at 7.04 eV, where ε is −1.8 + 7.7i across c and 2.5 + 9.6i along c.", "The remaining notes are on the crystal's structure and ground state.", "The ground state's bands, in r²SCAN, touch or overlap only slightly, and that functional can close a real gap.", "Spin–orbit coupling takes the ground state's density of states at the Fermi level from 0.19 to 0.26 per eV per atom."]}, "run_times": {"this_property": ["r²SCAN single point with independent-particle optics (3 atoms, 11×11×11 k-mesh, 57 bands, k·p interpolation between the k-points): 51 s on 4 vCPUs (Intel Xeon)."]}}